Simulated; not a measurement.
{"formula": "FrYHgSe3", "space_group": "Cmcm", "property": "electric field gradients and quadrupole couplings", "method": {"name": "r²SCAN+rVV10", "program": "dft", "known_error": "These runs use's own PAW data, which differ from the ground state's."}, "notes": ["The gradients are for atoms at rest. Vzz is the tensor's principal value of largest size. A coupling is the size of eQVzz/h, for the isotope's tabulated quadrupole moment Q (Stone, IAEA, INDC(NDS)-0833, 2021). A site's number counts its element's sites in the structure's order.", "Spin–orbit coupling is left out, which can move the gradients at and beside Hg. In our tests it moved some heavy elements' by next to nothing, and Bi's in Bi₂Se₃ by over half.", "We haven't compared a gradient at Fr and Hg with measurement, so the known error doesn't cover it.", "The remaining notes are on the crystal's structure and ground state.", "Nearly all the compounds of Fr from which the hull is built are copies of like elements' compounds, so a missing competing phase is likelier than usual.", "The gap in r²SCAN+rVV10 is typically 20 to 30% too narrow, by our tests."], "structure": {"cell": {"a": 4.245, "b": 16.146, "c": 11.06}, "sites": [["Fr", "4c", 0, 0.2567, 0.25], ["Y", "4a", 0, 0, 0], ["Hg", "4c", 0, 0.5487, 0.25], ["Se", "4c", 0, 0.9421, 0.25], ["Se", "8f", 0, 0.3803, 0.5395]], "relaxed_in": "r²SCAN+rVV10", "starting_structure": "a guess, made by putting other elements into another crystal's structure, with its cell estimated from like compounds, by learned potentials and a fit to DFT's volumes"}, "values": {"sites": {"Fr": {"Vzz_1e21_V_per_m2": 15.3, "asymmetry": 0.12}, "Y": {"Vzz_1e21_V_per_m2": 3.76, "asymmetry": 0.16}, "Hg": {"Vzz_1e21_V_per_m2": -18.7, "asymmetry": 0.26, "Vzz_axis": "along c", "isotope": "201Hg", "quadrupole_coupling_size_MHz": 175, "highest_NQR_line_MHz": 88.4}, "Se1": {"Vzz_1e21_V_per_m2": -12.0, "asymmetry": 0.61}, "Se2": {"Vzz_1e21_V_per_m2": 25.3, "asymmetry": 0.09}}}, "ground_state": {"method": "r²SCAN+rVV10", "program": "dft", "energy_above_hull_meV_per_atom": 0, "magnetic_order": "none"}, "run_times": {"this_property": ["r²SCAN+rVV10 single point with electric field gradients (12 atoms, 120 k-points): 57 s on 4 vCPUs (Intel Xeon)."]}}